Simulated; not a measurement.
{"formula": "HfFe6Ga6", "space_group": "Immm", "property": "electric field gradients and quadrupole couplings", "method": {"name": "r²SCAN", "program": "dft", "known_error": "In our tests on 74 crystals, none a known magnet or with a U, 83 quadrupole couplings lay typically 10% from the measured ones, but small ones can be far off, and in four salts with nearly degenerate d orbitals Fe's Mössbauer splittings were mostly 1.6 to 3 times too large."}, "notes": ["The gradients are for atoms at rest. Vzz is the tensor's principal value of largest size. A coupling is the size of eQVzz/h, for the isotope's tabulated quadrupole moment Q (Stone, IAEA, INDC(NDS)-0833, 2021). A site's number counts its element's sites in the structure's order.", "Spin–orbit coupling is left out, which can move the gradients at and beside Hf. In our tests it moved some heavy elements' by next to nothing, and Bi's in Bi₂Se₃ by over half.", "The gradients are those of the magnetic state, whose order, uneven filling of the orbitals or slight distortion can give a site a gradient or an asymmetry that the structure's symmetry forbids. Where it makes a site's atoms differ, the largest is given. An NQR line leaves out the hyperfine field of that order, which would split it.", "The remaining notes are on the crystal's structure and ground state.", "r²SCAN can give a metal moments that are too large, or that the real one lacks, and can choose the wrong order."], "caution": "Some of these results are doubtful; see the notes after them.", "structure": {"cell": {"a": 4.982, "b": 8.441, "c": 8.554}, "sites": [["Hf", "2a", 0, 0, 0], ["Fe", "4h", 0, 0.2584, 0.5], ["Fe", "8k", 0.25, 0.25, 0.25], ["Ga", "4g", 0, 0.3312, 0], ["Ga", "4i", 0, 0, 0.3424], ["Ga", "4j", 0.5, 0, 0.1792]], "relaxed_in": "r²SCAN", "starting_structure": "a calculated one from the Materials Project"}, "values": {"sites": {"Hf": {"Vzz_1e21_V_per_m2": -7.97, "asymmetry": 0.38, "isotope": "177Hf", "quadrupole_coupling_size_MHz": 650, "highest_NQR_line_MHz": 137}, "Fe1": {"Vzz_1e21_V_per_m2": -6.91, "asymmetry": 0.62}, "Fe2": {"Vzz_1e21_V_per_m2": -6.4, "asymmetry": 0.57}, "Ga1": {"Vzz_1e21_V_per_m2": 5.32, "asymmetry": 0.28, "Vzz_axis": "along b (along its bonds to Ga and Hf)", "isotope": "69Ga", "quadrupole_coupling_size_MHz": 22.0, "highest_NQR_line_MHz": 11.1}, "Ga2": {"Vzz_1e21_V_per_m2": -11.2, "asymmetry": 0.79, "Vzz_axis": "along b", "isotope": "69Ga", "quadrupole_coupling_size_MHz": 46.5, "highest_NQR_line_MHz": 25.5}, "Ga3": {"Vzz_1e21_V_per_m2": -10.6, "asymmetry": 0.78, "Vzz_axis": "along b", "isotope": "69Ga", "quadrupole_coupling_size_MHz": 43.9, "highest_NQR_line_MHz": 24.1}}}, "ground_state": {"method": "r²SCAN", "program": "dft", "energy_above_hull_meV_per_atom": 0, "magnetic_order": "ferromagnetic"}, "notes_on_the_results": {"notes": ["By Löwdin's projections, Ga1's p orbital along the axis of Vzz holds 0.75 electrons, and the two across it 0.85 each on average; Ga2's p orbital along the axis of Vzz holds 1.01 electrons, and the two across it 0.71 each on average; Ga3's p orbital along the axis of Vzz holds 1.02 electrons, and the two across it 0.78 each on average. These counts move charge from anions to cations, so they compare only between sites with like neighbours, and to about 0.03 electron. In our tests such counts followed large changes of a gradient, but not always those of about 10%.", "At Hf, Fe1 and Fe2, a coarser mesh of k-points may change the gradient by up to a quarter, or by 0.04 × 10²¹ V/m² where it is small."]}, "run_times": {"this_property": ["r²SCAN single point with electric field gradients, 2 runs (13 atoms, spin-polarised): 40 s (500 k-points) and 85 s (1,215 k-points) on 16 vCPUs (AMD EPYC).", "r²SCAN single point (13 atoms, 576 k-points, spin-polarised): 66 s on 16 vCPUs (AMD EPYC).", "Together these used 51 vCPU-minutes."]}}